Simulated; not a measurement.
{"formula": "MgNi5Al4", "space_group": "P4/mmm", "property": "relaxed structure and formation energy", "method": {"name": "r²SCAN", "program": "dft", "known_error": "On alloys and other crystals with few anions or none in our tests, it missed measured formation enthalpies by 0.05 eV per atom and volumes by 1.5% on average. Its competing phases and elements may have used any of our builds. Put on one zero, their energies agreed within 0.13 meV per atom in nine of ten, but about one magnetic run in fifty ended in another state."}, "notes": ["A learned potential took the relaxation's first steps, and DFT finished it. No distortion of lower symmetry was looked for, except any that an order of spins or orbitals brings, so the crystal may be unstable against one.", "The hull is built from a list of measured and predicted phases of these elements, in the same method. Most of those were relaxed by a learned potential and then loosely by DFT, which in a few left the potential's cell as it was.", "In our tests the cohesive energies of 22 transition metals missed by 0.4 eV per atom on average, and a compound carries its elements' errors in proportion.", "The states at the Fermi level are averaged over about 0.1 eV.", "A label such as Ni1 counts that element's sites, in the structure's order.", "The formation energy is relative to hcp Mg, ferromagnetic fcc Ni and fcc Al.", "Our list of phases has no other structure of this formula, so none was compared."], "values": {"formation_energy_eV_per_atom": -0.573, "energy_above_hull_meV_per_atom": 4, "cohesive_energy_eV_per_atom": 4.51, "band_gap_eV": 0.0, "states_at_fermi_level_per_eV_per_atom": 0.46, "unenhanced_sommerfeld_coefficient_mJ_per_K2_per_mol_of_atoms": 1.1, "density_g_per_cm3": 5.82, "volume_Å3_per_atom": 12.15, "magnetic_order": "none", "dimensions_of_bonding": 3, "is_polar": false, "nearest_neighbours_Å": {"Ni–Al": 2.43, "Mg–Ni": 2.67}, "neighbours": {"Mg": "8 Ni at 2.67 Å and 4 Mg at 2.87 Å", "Ni1": "8 Al at 2.48 Å and 6 Ni (2 at 2.85 and 4 at 2.87 Å)", "Ni2": "4 Al at 2.43 Å, 4 Mg at 2.67 Å and 5 Ni (1 at 2.81 and 4 at 2.87 Å)", "Ni3": "8 Al (4 at 2.47 and 4 at 2.50 Å) and 6 Ni (1 at 2.81, 1 at 2.85 and 4 at 2.87 Å)", "Al1": "8 Ni (4 at 2.43 and 4 at 2.50 Å) and 5 Al (4 at 2.87 and 1 at 2.88 Å)", "Al2": "8 Ni (4 at 2.47 and 4 at 2.48 Å) and 6 Al (1 at 2.86, 4 at 2.87 and 1 at 2.88 Å)"}, "shortest_distances_of_other_pairs_Å": {"Mg–Al": 3.09}, "lowest_mixture_of_other_formulas": [{"formula": "NiAl", "space_group": "Pm-3m", "share_of_atoms": 0.7, "formation_energy_eV_per_atom": -0.676, "structure_is_from": "the Materials Project"}, {"formula": "Mg2Ni3Al", "space_group": "P6_3/mmc", "share_of_atoms": 0.3, "formation_energy_eV_per_atom": -0.345, "structure_is_from": "OQMD"}], "energy_above_that_mixture_meV_per_atom": 4}, "structure": {"cell": {"a": 2.865, "c": 14.799}, "sites": [["Mg", "1a", 0, 0, 0], ["Ni", "1d", 0.5, 0.5, 0.5], ["Ni", "2h", 0.5, 0.5, 0.1179], ["Ni", "2h", 0.5, 0.5, 0.3076], ["Al", "2g", 0, 0, 0.2088], ["Al", "2g", 0, 0, 0.4034]], "relaxed_in": "r²SCAN", "before_relaxation": {"source": "a calculated one from the Alexandria database", "space_group": "P4/mmm", "cell": {"a": 2.903, "c": 14.854}, "sites": [["Mg", "1a", 0, 0, 0], ["Ni", "1d", 0.5, 0.5, 0.5], ["Ni", "2h", 0.5, 0.5, 0.118], ["Ni", "2h", 0.5, 0.5, 0.3079], ["Al", "2g", 0, 0, 0.2089], ["Al", "2g", 0, 0, 0.4039]]}}, "notes_on_the_results": {"notes": ["The relaxed crystal is itself among the listed phases, one from Alexandria.", "No lower state came from starting with parallel or opposed spins."]}, "run_times": {"relaxation_and_ground_state": ["The learned potential PET-OMat, first guess at the structure, which DFT may not use (10 atoms): 9 s on 4 vCPUs (AMD EPYC).", "r²SCAN single point, 10 runs: from 9 s (10 atoms, 288 k-points, light settings) to 44 s (20 atoms, 144 k-points, spin-polarised, light settings) on 4 vCPUs (AMD EPYC), summing to 3.8 min.", "r²SCAN single point (20 atoms, 144 k-points, spin-polarised, light settings): 14 s on 16 vCPUs (AMD EPYC).", "r²SCAN relaxation (10 atoms, 324 k-points, 5 steps): 15 s on 4 vCPUs (AMD EPYC).", "r²SCAN single point with band energies (10 atoms, 392 k-points, bands at 198 k-points): 9 s on 16 vCPUs (AMD EPYC).", "Together these used 23 vCPU-minutes."]}}